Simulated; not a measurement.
{"formula": "NaTa3O8", "space_group": "Ibam", "property": "point defect", "of": {"defect": "N on O's site", "site": ["O", "16k", 0.1947, 0.358, 0.2968]}, "method": {"name": "HSE06 supercell at one k-point, with the atoms held where r²SCAN left them after a search in PBEsol, and corrected for its size", "program": "VASP 6.6.1, with our DFT code for the band gap and the permittivities, and pydefect 0.10.1 for the correction"}, "notes": ["In such a compound of Ta, HSE06's gap may be too wide as well as too narrow, and the levels' depths err with it.", "The remaining notes are on the crystal's structure and ground state.", "A real form can lie above another if it is made at high pressure or temperature. DFT can also misrank two forms, as r²SCAN puts rutile above anatase, and hcp Co above bcc.", "In a wide-gap oxide of Ti, V, Nb, Ta, Mo or W, the gap in r²SCAN is typically 0 to 15% below the measured edge of absorption, by our tests."], "caution": "Some of these results are doubtful; see the notes after them.", "structure": {"cell": {"a": 7.244, "b": 10.411, "c": 7.024}, "sites": [["Na", "4a", 0, 0, 0.25], ["Ta", "4b", 0.5, 0, 0.25], ["Ta", "8j", 0.2395, 0.2628, 0], ["O", "8j", 0.0112, 0.8272, 0], ["O", "8j", 0.115, 0.4298, 0], ["O", "16k", 0.1947, 0.358, 0.2968]], "relaxed_in": "r²SCAN", "starting_structure": "a measured one from the Crystallography Open Database"}, "values": {"host_band_gap_eV": 4.23, "stable_charges": [3, -1], "further_charges_may_be_stable": true, "transition_levels": [{"charges": "+3/-1", "above_valence_band_eV": 1.92, "below_conduction_band_eV": 2.32}]}, "ground_state": {"method": "r²SCAN", "program": "our DFT code", "energy_above_hull_meV_per_atom": 8, "magnetic_order": "none"}, "notes_on_the_results": {"notes": ["Charges from +3 to −1 were calculated, in a supercell of 96 atoms whose images lie 10.1 Å apart. There, at one mean-value k-point, away from Γ, VASP relaxed 20 defect structures with PBEsol, and then, with r²SCAN, the best at each charge that the defect held. A relaxation stops, often at its first step in the second functional, once it is predicted to gain under 4 meV more in the first or 8 meV in the second, and that gain is counted. One that runs out of steps may have up to 50 meV left. The size correction (after Kumagai and Oba) uses a static permittivity of 22 to 74 by axis. Of three sites it is on the one that is lowest at a charge of −1, by 0.11 and 0.18 eV in PBEsol. Its other charges were started only there, and on another site its levels may differ.", "VASP then ran HSE06 on five of the defect's structures and on the perfect cell, with the atoms held. Those are the states that were stable in r²SCAN or might become so, and the hybrid hasn't tested any other charge. The valence-band top is the perfect cell's highest level, moved by r²SCAN's step from its k-point to the true top, and the gap of 4.2 eV is HSE06's by our DFT code. These values leave out spin–orbit coupling, which hardly changes the ground state's gap.", "As the Fermi level rises through the gap, the defect's charge goes from +3 to −1. (+3/−1) lies 1.92 eV above the valence-band top and 2.32 eV below the conduction-band bottom. It takes more than one electron at once (negative U), and there the charge +2 lies 0.08 eV higher, +1 lies 0.02 eV higher and 0 lies 0.20 eV higher.", "Counting from the valence-band top, the study from r²SCAN's energies, in the same gap, has (+3/+2) at 1.77 eV; (+2/−1) at 1.81 eV.", "At a charge of −1, it has 3 Ta at 1.91 to 2.18 Å and 1 O at 2.28 Å, where O had 3 Ta at 1.96 to 2.33 Å and 1 O at 2.29 Å. At a charge of +3, it has 2 O at 1.43 to 1.47 Å and 2 Ta at 2.09 to 2.22 Å, where O had 3 Ta at 1.96 to 2.33 Å and 1 O at 2.29 Å (of which 1 Ta is now 3.38 Å away and 1 O is now 2.82 Å away), and lies 1.3 Å off the site, and 2 O atoms have moved 0.7 to 0.8 Å towards the defect's site.", "At a charge of +3, HSE06 leaves a force of 0.9 eV/Å, net of any in the perfect cell, on an atom, so that state might gain up to some tenths of an eV by relaxing.", "No charge more positive than +3 was calculated, though it may reach one, so a level may be missing. Only the nearest neighbours are listed, so longer bonds may be left out.", "The remaining notes are on the crystal's structure and ground state.", "The crystal lies 8 meV per atom above another structure of this formula, one built by analogy with a form of LiTa₃O₈, in space group C2/c."], "on_the_method": {"known_error": "Only two deep acceptors' levels were checked, which were 0.06 and 0.13 eV deeper than measured."}}, "run_times": {"this_property": ["Our DFT code, r²SCAN single point (24 atoms, 48 k-points): 17 s on 4 vCPUs (Intel Xeon Platinum 8488C).", "Our DFT code, HSE06 single point with band energies (24 atoms, 3×3×3 k-mesh, bands at 3 k-points): 69 s on 16 vCPUs (Intel Xeon).", "Our DFT code, r²SCAN single point with band energies (24 atoms, 4×4×4 k-mesh, bands at 4 k-points): 18 s on 4 vCPUs (Intel Xeon).", "Our DFT code, r²SCAN DFPT Γ-point phonons, permittivity and Born charges with their ground state (24 atoms, 48 k-points, further k-points of its own for the field's response): 2.7 min on 4 vCPUs (Intel Xeon 6975P-C).", "pydefect, finite-size charge corrections, 25 runs: 2 to 3 s each on 4 vCPUs (AMD EPYC), summing to 58 s.", "Its runs, timed or not, include those on the perfect crystal, and the semilocal search for the defect's structures."]}}